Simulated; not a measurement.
{"formula": "Y2ScIn3Se6", "space_group": "C2/m", "property": "electric field gradients and quadrupole couplings", "method": {"name": "r²SCAN+rVV10", "program": "dft", "known_error": "In our tests on 74 crystals, 83 quadrupole couplings of various elements lay typically 10% from the measured ones, and within 25% four times in five, though small ones can be far off."}, "notes": ["The gradients are for atoms at rest. Vzz is the tensor's principal value of largest size. A coupling is the size of eQVzz/h, for the isotope's tabulated quadrupole moment Q (Stone, IAEA, INDC(NDS)-0833, 2021). A site's number counts its element's sites in the structure's order.", "Spin–orbit coupling is left out, which can move the gradients at and beside In. In our tests it moved some heavy elements' by next to nothing, and Bi's in Bi₂Se₃ by over half."], "caution": "The crystal's structure or ground state is in some doubt; see the notes after the results.", "values": {"sites": {"Y": {"Vzz_1e21_V_per_m2": 0.79, "asymmetry": 0.63}, "Sc": {"Vzz_1e21_V_per_m2": 0.53, "asymmetry": 0.5, "isotope": "45Sc", "quadrupole_coupling_size_MHz": 2.81, "highest_NQR_line_MHz": 0.586}, "In1": {"Vzz_1e21_V_per_m2": -2.82, "asymmetry": 0.47, "Vzz_axis": "at 39° to its shortest bond (to Se)", "isotope": "115In", "quadrupole_coupling_size_MHz": 52.6, "highest_NQR_line_MHz": 8.61}, "In2": {"Vzz_1e21_V_per_m2": -2.54, "asymmetry": 0.1, "Vzz_axis": "at 35° to its shortest bond (to Se)", "isotope": "115In", "quadrupole_coupling_size_MHz": 47.4, "highest_NQR_line_MHz": 7.9}, "Se1": {"Vzz_1e21_V_per_m2": 3.89, "asymmetry": 0.38}, "Se2": {"Vzz_1e21_V_per_m2": 3.35, "asymmetry": 0.34}}}, "structure": {"cell": {"a": 7, "b": 12.108, "c": 7.991, "beta": 106.92}, "sites": [["Y", "4g", 0, 0.3336, 0], ["Sc", "2a", 0, 0, 0], ["In", "2d", 0, 0.5, 0.5], ["In", "4h", 0, 0.1699, 0.5], ["Se", "4i", 0.251, 0, 0.7898], ["Se", "8j", 0.2286, 0.1601, 0.2053]], "relaxed_in": "r²SCAN+rVV10", "starting_structure": "a calculated one from the Alexandria database"}, "ground_state": {"method": "r²SCAN+rVV10", "program": "dft", "energy_above_hull_meV_per_atom": 39, "magnetic_order": "none"}, "notes_on_the_results": {"notes": ["By Löwdin's projections, In1's p orbital along the axis of Vzz holds 0.36 electrons, and the two across it 0.32 each on average; In2's p orbital along the axis of Vzz holds 0.36 electrons, and the two across it 0.32 each on average. These counts move charge from anions to cations, so they compare only between sites with like neighbours, and to about 0.03 electron. In our tests an imbalance of under 0.2 electron followed the gradient poorly.", "The remaining notes are on the crystal's structure and ground state.", "At its size, the gap in r²SCAN+rVV10 is typically 20 to 40% too narrow, by our tests, and can be under half the real one."]}, "run_times": {"this_property": ["r²SCAN+rVV10 single point with electric field gradients (12 atoms, 108 k-points): 11 s on 16 vCPUs (AMD EPYC).", "r²SCAN+rVV10 single point (12 atoms, 108 k-points): 13 s on 16 vCPUs (AMD EPYC).", "Together these used 6.4 vCPU-minutes."]}}